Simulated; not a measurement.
{"property": "capture of carriers at a defect's level", "host": "α-Al₂O₃", "formula": "Al2O3", "space_group": "R-3c", "defect": "C on a site of Al next to a vacancy of O", "symbol": "C_Al–v_O", "level": "(-1/-2)", "method": "Every value is calculated by DFT, and not measured, in our plane-wave PAW DFT code. Each is under its method's name: the screened hybrid HSE06; DD-r²SCAN, which is r²SCAN with a share of 1/ε∞ = 0.322 of unscreened exact exchange; the middle-range hybrid HISS; or plain r²SCAN, whose gap is too narrow. The cell has 190 sites, on r²SCAN's lattice, with one mean-value k-point and smooth cutoffs centred on 510 eV (HSE06 and HISS) and 540 eV (DD-r²SCAN and r²SCAN). Each charge's start came from a search of many sites, shapes and spins in r²SCAN and HSE06, on an earlier build. HSE06 relaxed those starts. To find two states that a downhill path joins, one charge's structure is then given the other charge and relaxed. Each method relaxed both states at those spins, and followed each along the line through the minima, with closed shells kept unpolarised. Lower electronic states were searched for at both minima's structures, and not at the other points. The points take a looser SCF tolerance than the default, which moved a test's energy by under 0.2 meV. Where the carrier leaves its orbital on the defect, the difference of the two curves is extended as a straight line. Levels have Kumagai and Oba's correction (Phys. Rev. B 89, 195205), and count from that method's own band edges. The ions beyond the cell are added, as a second vibration that a point charge displaces, to the relaxation energies, Huang–Rhys factors, light, barriers and cross-sections. Cross-sections follow Alkauskas, Yan and Van de Walle (Phys. Rev. B 90, 075202), on each method's anharmonic curves. All take HSE06's electron–phonon coupling with the bands within 26 meV of the edge, uncorrected for the cell's charge, and a point charge's Sommerfeld factor at HSE06's harmonic mean mass. That analysis is by our own code. There is no spin–orbit coupling, dispersion term, vibrational entropy or narrowing of the gap by vibrations.", "lab_check": {"result": "This kind missed most of the marks that were set before it was compared with measurements. Only its levels passed. The figures are HSE06's, mostly for Si, Ge and GaN, and no gate oxide or silicon nitride was checked.", "levels": "Passed in HSE06 and DD-r²SCAN, and missed in the other two. 55 of 57 were found, and missed by 0.13 eV on average (10% of the gap), and by up to 0.67. DD-r²SCAN's missed by 0.13, HISS's by 0.18 and r²SCAN's by 0.28. Differences within a host missed by 0.14 eV, which is 90% of their mean size, though those over 0.2 eV had the right sign in 93% of pairs. The only three in oxides (Ga₂O₃ and ZnO) were all about 0.4 eV too shallow (34 to 71% of their depth). HSE06's gaps of GaN and AlN are 8% too narrow, and the other hybrids' 5 to 16% too wide. Oxides' gaps may be further off.", "relaxation_energies": "Missed. 20 were too large by 0.17 eV on average (53% of the measured mean), as an offset and not a factor, and the other hybrids' were larger still. In GaN about 0.07 eV of that comes from how the measured ones are defined. Changes within a host were good to 28%, and those over 0.1 eV had the right sign in 96% of pairs. Ten phonon energies were 37% too low, largely as they leave out the ions beyond the cell.", "light": "Missed. All 16 energies were too low, by 0.45 eV on average (17%; DD-r²SCAN's missed by 12% and HISS's by 11%) and by up to 1.3 in ZnO, though changes over 0.2 eV within a host all had the right sign. Ten widths in GaN were within 11% on average, but their order was unreliable.", "cross_sections": "Missed badly. 30 of 44 got a value. The 16 that release under three times their relaxation energy were off by a median factor of 10, and by up to 10⁵. The other 14 were off by a median factor of about 6,000, and by up to 10¹⁰ or more, nearly all too low, as were all 7 at attractive centres.", "barriers": "Missed. The cross-sections' own had a value for only 11, which missed by 0.02 eV on average, or as much as their size. Of the 16 classical barriers on the curves, 8 were under 0.1 eV, and the rest were 0.12 to 2.3 eV. So a high barrier or a small cross-section here doesn't show that the real capture is slow."}, "known_error": "A random sample, of 69 levels of 25 defects, was repeated in HSE06 in a cell about twice as large, at one k-point. In gaps over 2 eV the levels moved by 0.3% of the gap on average, the relaxation energies by 1.5% of their mean and the barriers by 5% of theirs. In narrower gaps those were 1.3%, 7% and 27%, the last mostly in a few cases. Cross-sections typically moved under twofold, but at worst by over 10⁵ (in Ge). By the later, fuller set of those repeats, about one in nine distances between the minima, and one in seven Huang–Rhys factors, moved by 10% or more. Searching 26 crossings in all coordinates changed their barriers by about 20% of their mean, and lowered 5 by over 0.1 eV. In a small cell, VASP's HSE06 repeated 172 sums of the two relaxation energies to 0.3% of their mean in the wider gaps, and to 0.5% in the narrower. In one more it ended in another electronic state, and was 55% higher. A barrier that rests on an extended curve is rough. Searching 61 defects again, with three times the random moves, found a lower state at 7 of their 183 stable charges (4%).", "definitions": "Q is the mass-weighted distance along the straight line from the higher charge's minimum (x = 0) to the lower's (x = 1). A charge's relaxation energy is its energy at the other's structure above its own minimum. Its phonon energy is from the cell's curvature along Q about that minimum, and its Huang–Rhys factor counts the phonons in its relaxation. A barrier on the curves is the least classical energy at which the two states meet, with the carrier at its band's edge. Tunnelling or a crossing off the line can make a real activation energy far lower, and a repulsive centre's field adds to it. Marcus's is (released − λ)²/4λ, for the mean relaxation energy λ, where the two are within twofold. A capture is inverted if it releases more than the final charge's relaxation energy. Light's energies are vertical ones, between the level and that band's edge. They're given where they lie in the gap and both charges keep the carrier on the defect, and don't show that it glows. A width is at half height, for a Gaussian. It takes one vibration along the line for all those in the cell, and so is narrower than they would give wherever soft and stiff ones both take part. A cross-section is for direct capture by many phonons alone, into one final structure, and is the coefficient over √(3kT/m), with the density-of-states mass. It leaves out capture through excited or hydrogen-like states, other vibrations, Auger capture and light, so a real one can be far larger. The carrier is taken to be in its band, though many oxides trap holes by themselves. A host's atom between the sites, with an empty site beside it, has sometimes just swung aside by about 1 Å, with its bonds whole. A small v is a vacancy.", "notes_with_values_in_HSE06_unless_they_name_another_method": ["Some of these results are doubtful; see the notes after them."], "band_gap_eV": {"HSE06": 8.11, "DD-r²SCAN": 10.15, "HISS": 9.45, "r²SCAN": 7.15}, "level_above_valence_band_eV": {"HSE06": 4.61, "DD-r²SCAN": 5.79, "HISS": 5.3, "r²SCAN": 3.85}, "distance_between_the_minima_u½Å": {"HSE06": 1.53, "DD-r²SCAN": 1.56, "HISS": 1.55, "r²SCAN": 1.54}, "longest_move_of_an_atom_Å": {"HSE06": 0.26, "DD-r²SCAN": 0.26, "HISS": 0.25, "r²SCAN": 0.27}, "part_of_each_relaxation_energy_from_ions_beyond_the_cell_eV": 0.39, "states": [{"charge": -1, "net_spin_μB": 2, "structure_in_HSE06": "One C lies 0.95 Å from a 4-fold site of O, with 1 O at 1.40 Å and 2 Al at 2.11 to 2.19 Å. A 6-fold site of Al is empty, 1.44 Å from the C.", "relaxation_energy_eV": {"HSE06": 1.76, "DD-r²SCAN": 1.9, "HISS": 1.89, "r²SCAN": 1.72}, "phonon_energy_meV": {"HSE06": 72, "DD-r²SCAN": 74, "HISS": 74, "r²SCAN": 72}, "Huang_Rhys_factor": {"HSE06": 23.0, "DD-r²SCAN": 24.0, "HISS": 24.0, "r²SCAN": 22.0}}, {"charge": -2, "net_spin_μB": 1, "structure_in_HSE06": "One C lies 0.74 Å from a 4-fold site of O, with 1 O at 1.57 Å and 2 Al at 1.96 to 1.97 Å. A 6-fold site of Al is empty, 1.60 Å from the C.", "relaxation_energy_eV": {"HSE06": 1.8, "DD-r²SCAN": 1.92, "HISS": 1.91, "r²SCAN": 1.8}, "phonon_energy_meV": {"HSE06": 70, "DD-r²SCAN": 72, "HISS": 72, "r²SCAN": 69}, "Huang_Rhys_factor": {"HSE06": 24.0, "DD-r²SCAN": 25.0, "HISS": 25.0, "r²SCAN": 24.0}}], "electron_capture": {"reaction": "C_Al–v_O(-1) + e⁻ → C_Al–v_O(-2)", "centre": "repulsive", "energy_released_eV": {"HSE06": 3.5, "DD-r²SCAN": 4.36, "HISS": 4.14, "r²SCAN": 3.3}, "Marcus's_barrier_eV": {"HSE06": 0.42, "DD-r²SCAN": 0.79, "HISS": 0.66, "r²SCAN": 0.34}, "emitted_light_eV": {"HSE06": 1.71, "DD-r²SCAN": 2.44, "HISS": 2.23, "r²SCAN": 1.5}, "its_width_at_0_K_eV": {"HSE06": 0.88, "DD-r²SCAN": 0.92, "HISS": 0.92, "r²SCAN": 0.88}, "absorbed_light_that_frees_the_carrier_eV": {"HSE06": 5.26, "DD-r²SCAN": 6.26, "HISS": 6.03, "r²SCAN": 5.02}, "doubts_on_the_cross_section": "With the coupling at C_Al–v_O(-1) instead, HSE06 gives 4.4e-22 cm².", "direct_multiphonon_cross_section_at_300_K_cm²": {"HSE06": 3.3e-23, "DD-r²SCAN": "under 1e-24", "HISS": "under 1e-24", "r²SCAN": 1.5e-22}, "in_HSE06": {"coupling_eV_per_u½Å": 0.0014, "coupling_taken_at": "C_Al–v_O(-2)", "Sommerfeld_factor_at_300_K": 0.011, "coefficient_at_300_K_cm³_per_s": 6.3e-16, "cross_section_cm²": {"150 K": 5.8e-24, "450 K": 1.3e-22}, "its_activation_energy_near_300_K_eV": 0.08}}, "hole_capture": {"reaction": "C_Al–v_O(-2) + h⁺ → C_Al–v_O(-1)", "centre": "attractive", "energy_released_eV": {"HSE06": 4.61, "DD-r²SCAN": 5.79, "HISS": 5.3, "r²SCAN": 3.85}, "barrier_rests_on_an_extended_curve_in": "HSE06, DD-r²SCAN and r²SCAN", "barrier_on_the_curves_eV": {"DD-r²SCAN": "over 2.5"}, "Marcus's_barrier_eV": {"HSE06": 1.13, "DD-r²SCAN": 1.97, "HISS": 1.53, "r²SCAN": 0.62}, "emitted_light_eV": {"HSE06": 2.85, "DD-r²SCAN": 3.89, "HISS": 3.42, "r²SCAN": 2.13}, "its_width_at_0_K_eV": {"HSE06": 0.85, "DD-r²SCAN": 0.89, "HISS": 0.9, "r²SCAN": 0.82}, "absorbed_light_that_frees_the_carrier_eV": {"HSE06": 6.41, "DD-r²SCAN": 7.71, "HISS": 7.21, "r²SCAN": 5.65}, "doubts_on_the_cross_section": "An attractive centre often captures much faster through its hydrogen-like states.", "direct_multiphonon_cross_section_at_300_K_cm²": {"HSE06": 9.6e-23, "DD-r²SCAN": "under 1e-24", "HISS": "under 1e-24", "r²SCAN": 1.2e-19}, "in_HSE06": {"coupling_eV_per_u½Å": 0.022, "coupling_taken_at": "C_Al–v_O(-1)", "Sommerfeld_factor_at_300_K": 31.0, "coefficient_at_300_K_cm³_per_s": 7.6e-16, "cross_section_cm²": {"150 K": 7.6e-23, "450 K": 3.6e-22}, "its_activation_energy_near_300_K_eV": 0.05}}, "agreement_between_methods": {"the_level_lies": {"in the gap's upper half": "HSE06, DD-r²SCAN, HISS and r²SCAN"}, "the_lower_barrier_on_the_curves_is": {"the electron's": "HSE06, DD-r²SCAN, HISS and r²SCAN"}, "the_electron's_capture_is": {"inverted": "HSE06, DD-r²SCAN, HISS and r²SCAN"}, "the_hole's_capture_is": {"inverted": "HSE06, DD-r²SCAN, HISS and r²SCAN"}, "range_of_λ_among_the_hybrids_as_percent_of_its_mean": 7}, "atoms_in_HSE06": {"orbital_that_takes_the_carrier": "By Löwdin's projections at x = 0.5 and one k-point, which can make like atoms differ, it has 60% on C1 (mostly p), 8% on Al2 (mostly p) and 7% on Al1 (mostly p), and 0% on the half of the atoms that is furthest from the defect.", "bonds_and_near_distances_that_change_most_Å_from_-1_to_-2": ["Al2–C1 2.186 → 1.970", "O1–C1 1.404 → 1.573", "Al1–C1 2.112 → 1.960", "Al2–O6 2.055 → 2.158", "Al3–O8 1.973 → 2.062", "O7–Al2 1.845 → 1.907"], "columns": "atom | place at x = 0, in Å from the defect's middle | move to x = 1, in Å | moments at x = 0 and 1, in μB | Bader charges likewise", "nearest_atoms": ["C1 | -0.15 -0.70 0.07 | -0.20 -0.11 0.11 | 1.23 0.68 | -0.25 -1.00", "O2 | -0.62 2.32 0.82 | 0.00 0.01 0.00 | 0.01 0.01 | -1.70 -1.70", "O3 | 1.99 0.53 0.86 | -0.01 0.01 0.01 | 0.03 0.02 | -1.69 -1.70", "O4 | 0.90 1.99 -1.52 | 0.00 0.01 0.00 | 0.00 0.00 | -1.70 -1.71", "Al1 | 0.24 -2.09 1.61 | 0.02 0.03 -0.05 | 0.11 0.05 | 2.55 2.54", "Al2 | -2.21 -0.60 -0.66 | 0.09 0.05 0.01 | 0.11 0.04 | 2.56 2.55", "O5 | -1.45 0.71 -1.58 | -0.02 0.06 -0.04 | 0.05 0.00 | -1.69 -1.71", "Al3 | 2.52 -0.63 -0.42 | -0.10 0.00 -0.01 | 0.03 0.01 | 2.59 2.58", "O6 | -2.89 -1.89 0.78 | -0.04 -0.03 0.02 | 0.01 0.00 | -1.73 -1.73", "O7 | -3.90 -0.56 -1.40 | 0.02 0.01 0.00 | 0.00 0.00 | -1.73 -1.73", "O8 | 4.08 -0.71 0.79 | 0.00 0.00 0.02 | 0.00 0.00 | -1.73 -1.72"]}, "curves_in_HSE06": {"columns": "x | Q in u½Å | the cell's energy in eV above its own minimum, of C_Al–v_O(-1) | of C_Al–v_O(-2). Brackets mark a point that the curve leaves out, as one charge's electrons are changing their state there or before it, and a dash one that wasn't obtained.", "points": ["-1.31 | -2.00 | 2.601 | (6.836)", "-0.64 | -0.97 | 0.605 | 3.758", "-0.31 | -0.48 | 0.145 | 2.423", "0.00 | 0.00 | 0.000 | 1.404", "0.25 | 0.38 | 0.089 | 0.788", "0.50 | 0.76 | 0.353 | 0.349", "0.75 | 1.14 | 0.782 | 0.087", "1.00 | 1.53 | 1.366 | 0.000", "1.32 | 2.01 | 2.308 | 0.138", "1.66 | 2.54 | 3.540 | 0.594", "2.02 | 3.09 | (4.864) | 1.388", "2.42 | 3.69 | – | 2.579"]}, "host_crystal": {"primitive_cell_Å": ["-4.7596 0.0000 0.0000", "2.3798 -4.1219 0.0000", "-2.3798 1.3740 4.3321"], "supercell_matrix": [[-2, -3, -1], [0, 2, -1], [3, 0, -1]], "nearest_image_Å": 12.7, "means_over_directions_in_r²SCAN": {"optical_permittivity": 3.1, "static_permittivity": 10.1, "mean_longitudinal_optical_phonon_meV": 108}, "masses_of_one_band_and_valley_in_HSE06": {"electron": {"density_of_states": 0.38, "harmonic_mean": 0.38}, "hole": {"density_of_states": 2.1, "harmonic_mean": 0.9}}}, "notes_on_the_results": {"notes_with_values_in_HSE06_unless_they_name_another_method": ["The search for starts, in HSE06 or r²SCAN, met a state well under its own lowest C_Al–v_O(-1), at this charge or another, in which the host had rearranged further or another defect had formed. That state wasn't taken as a start.", "The search for starts, in HSE06 or r²SCAN, met a state well under its own lowest C_Al–v_O(-2), at this charge or another, in which the host had rearranged further or another defect had formed. That state wasn't taken as a start.", "In C_Al–v_O(-2) an atom has taken another's site.", "When the search's C_Al–v_O(-2), which is 1.96 eV above the lowest, was given a hole, it relaxed to a state 0.67 eV above the lowest C_Al–v_O(-1)."]}, "run_times": ["HSE06 relaxation and search for lower electronic states in our DFT code, 4 runs (189 atoms): 20 to 26 s each on one H100.", "HSE06 in our DFT code: both charges' relaxations, the points of both curves, and the searches for lower electronic states (189 atoms): 186 s on one H100.", "HSE06 relaxation of the perfect supercell, and band edges in the primitive cell, in our DFT code (190 atoms): 22 s on one H200.", "HSE06 electron–phonon couplings with the band edges in our DFT code (189 atoms): 129 s on one H100.", "DD-r²SCAN in our DFT code: both charges' relaxations, the points of both curves, and the searches for lower electronic states (189 atoms): 242 s on one H100.", "DD-r²SCAN relaxation of the perfect supercell, and band edges in the primitive cell, in our DFT code (190 atoms): 14 s on one H200.", "HISS in our DFT code: both charges' relaxations, the points of both curves, and the searches for lower electronic states (189 atoms): 234 s on one H100.", "HISS relaxation of the perfect supercell, and band edges in the primitive cell, in our DFT code (190 atoms): 28 s on one H200.", "r²SCAN in our DFT code: both charges' relaxations, the points of both curves, and the searches for lower electronic states (189 atoms): 1,021 s on 32 vCPUs (AMD EPYC 9755).", "r²SCAN relaxation of the perfect supercell, and band edges in the primitive cell, in our DFT code (190 atoms): 12 s on 32 vCPUs (AMD EPYC)."]}